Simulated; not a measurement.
{"formula": "LiV2F10·2H2O", "space_group": "P1", "property": "orbital make-up of the electronic states", "method": {"name": "r²SCAN+U+rVV10 (U = 1 eV on V), with Löwdin's projections of the states", "program": "our DFT code", "known_error": "In our tests on eleven compounds of Cr to Ni, VASP's U, which acts on other orbitals than our DFT code's, gave the d states 1 to 9 points more of the valence edge, in one made the lowest empty state another band's, and moved the d states' centre up by up to 0.4 eV and the anion's p down by up to 0.6 in the five where those were compared, while another choice of orbitals often changes a share by 10 to 60% of itself."}, "notes": ["Our DFT code projects the states on free atoms' orbitals, made orthogonal by Löwdin's method, and our own script averages over energy, so counts and shares are approximate.", "A shell's centre is the mean energy of the middle 80% of its filled states, over all its element's atoms, and its marks are the means around their 10% and 90% points. Its count includes its share of the bonds, so a formally empty shell has one too.", "What a shell has below the lowest energy that is counted, as in the 2s bands of N, O and F, is left out, so its count can be short.", "Energies are from the valence-band top, and states are counted down to −12 eV. A shell may have gaps between its marks, so its centre is a mean and needn't be a level. Weight in a distant band can pull a mark far out, and the centre too.", "The U lowers the filled states of the shell that it acts on and raises the empty ones, so these figures depend on its size.", "The shares of the highest filled and the lowest empty state are means over any states that are degenerate with them. Those within 0.3 eV can differ, since a flatter band nearby can outweigh that state.", "The rest of the states lies in shells that aren't named, such as most elements' outer s, or in no orbital, as between the atoms. Most metals' empty p shells aren't projected on, so their neighbours' counts and shares take in part of that weight.", "The remaining notes are on the crystal's structure and ground state.", "In our tests on five chlorides and bromides, the gap in r²SCAN with a U was up to 1.5 eV too narrow. We have tested no fluoride, whose gap may be several eV too narrow.", "r²SCAN+U+rVV10 can choose the wrong magnetic order, or give one to a crystal that really has none.", "A U can give moments to a compound with one d electron that really has none, as it does the metal SrVO₃, and VO₂, whose ions really pair."], "caution": "The crystal's structure or ground state is in some doubt; see the notes after the results.", "values": {"filled_shells": {"V 3d": {"electrons_per_atom": 2.6, "centre_eV": -5.54, "lower_mark_eV": -7.2, "upper_mark_eV": -1.1}, "O 2p": {"electrons_per_atom": 5.0, "centre_eV": -5.25, "lower_mark_eV": -8.7, "upper_mark_eV": -2.4}, "H 1s": {"electrons_per_atom": 0.3, "centre_eV": -8.22, "lower_mark_eV": -8.9, "upper_mark_eV": -5.5}, "F 2p": {"electrons_per_atom": 5.5, "centre_eV": -4.53, "lower_mark_eV": -6.5, "upper_mark_eV": -3.0}}, "shares_within_0.3_eV_of_the_valence_band_top_percent": {"V 3d": 70, "F 2p": 27, "H 1s": 1, "the rest": 2}, "shares_within_0.3_eV_of_the_conduction_band_bottom_percent": {"V 3d": 73, "F 2p": 24, "O 2p": 1, "the rest": 2}, "shares_of_the_highest_filled_state_percent": {"V 3d": 69, "F 2p": 29, "O 2p": 1, "the rest": 1}, "shares_of_the_lowest_empty_state_percent": {"V 3d": 74, "F 2p": 23, "H 1s": 1, "the rest": 2}, "other_spins_edge_below_the_valence_band_top_eV": 2.23, "other_spins_edge_above_the_conduction_band_bottom_eV": 0.0, "top_and_bottom_have_opposite_spins": false}, "structure": {"cell": {"a": 5.43, "b": 4.984, "c": 7.625, "alpha": 81.4, "beta": 82.36, "gamma": 75.69}, "sites": [["Li", "1a", -0.0848, 0.0501, -0.012], ["V", "1a", 0.4525, 0.941, 0.784], ["V", "1a", 0.9991, 0.4469, 0.2866], ["O", "1a", 0.6306, 0.6729, 0.3377], ["O", "1a", 0.768, 0.6477, 0.7215], ["H", "1a", 0.5432, 0.7314, 0.2289], ["H", "1a", 0.5938, 0.8298, 0.4084], ["H", "1a", 0.752, 0.4537, 0.7527], ["H", "1a", 0.9432, 0.6598, 0.7311], ["F", "1a", -0.0185, 0.6722, 0.077], ["F", "1a", 0.0878, 0.7016, 0.3791], ["F", "1a", 0.1672, 0.1991, 0.8571], ["F", "1a", 0.2989, 0.2607, 0.2207], ["F", "1a", 0.251, 0.7267, 0.7328], ["F", "1a", 0.4664, 0.7806, 0.0138], ["F", "1a", 0.4838, 1.0868, 0.556], ["F", "1a", 0.6718, 0.1587, 0.8358], ["F", "1a", 0.836, 0.2398, 0.1902], ["F", "1a", 0.9606, 0.2525, 0.4904]], "relaxed_in": "r²SCAN+U+rVV10 (U = 1 eV on V)", "starting_structure": "a calculated one from the Materials Project"}, "ground_state": {"method": "r²SCAN+U+rVV10", "program": "our DFT code", "energy_above_hull_meV_per_atom": 33, "magnetic_order": "ferromagnetic", "kind_of_order_is_decided_in_this_method": false}, "notes_on_the_results": {"notes": ["The remaining notes are on the crystal's structure and ground state.", "The crystal's relaxation moved far from the starting structure.", "The magnetic order is undecided, since the lowest states are too close to rank with confidence.", "The gap depends on the order: in r²SCAN+U+rVV10 and on the same k-points, another state, with opposed spins and no net moment, has a gap that is 0.08 eV wider.", "The electrons with a U may settle in several states, and this is the lowest that a search found in this cell."]}, "run_times": {"this_property": ["Our DFT code, r²SCAN+U+rVV10 single point with density of states (19 atoms, 144 k-points, 1,056-point k-mesh for the density of states, spin-polarised): 4.5 min on 16 vCPUs (Intel Xeon)."]}}